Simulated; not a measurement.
{"formula": "SmRhSi3", "space_group": "I4mm", "property": "Bader charges", "method": {"name": "r²SCAN, with Bader's analysis of the density", "program": "our DFT code", "known_error": "In our tests on ten compounds of lanthanides with 4f in the core, our DFT code's charge on the lanthanide was 0.03 to 0.08 e higher than VASP's, and no other element's differed by more."}, "notes": ["Sites are numbered by element in the order of the structure's list, and are given only where an element's atoms differ by 0.05 e or more.", "A Bader charge is not an oxidation state: in a salt it's usually smaller, and in an alloy it also counts how the atoms share the space.", "Our own script averages the atoms' charges, and gives any maximum of the density on a bond between two like atoms of a non-metal or metalloid to those atoms.", "Electrons between the atoms, as in an electride, count as an atom's unless the density has a maximum there.", "The remaining notes are on the crystal's structure and ground state.", "Sm is calculated as trivalent, with its 4f electrons held in the core, so their moment and levels are left out. Its PAW file is pslibrary's, regenerated with an added f projector that was set by agreement with VASP."], "values": {"mean_charges_e": {"Sm": 1.6, "Rh": -1.63, "Si": 0.01}, "charges_of_unlike_sites_e": {"Si1": -0.39, "Si2": 0.21}, "mean_basin_volumes_Å3": {"Sm": 17.7, "Rh": 21.2, "Si": 15.7}}, "structure": {"cell": {"a": 4.197, "c": 9.775}, "sites": [["Sm", "2a", 0, 0, 0], ["Rh", "2a", 0, 0, 0.3454], ["Si", "2a", 0, 0, 0.5849], ["Si", "4b", 0, 0.5, 0.2357]], "relaxed_in": "r²SCAN", "starting_structure": "a calculated one from the Materials Project"}, "ground_state": {"method": "r²SCAN", "program": "our DFT code", "energy_above_hull_meV_per_atom": 0, "magnetic_order_without_4f_moments": "none"}, "run_times": {"this_property": ["Our DFT code, r²SCAN single point with Bader charges (5 atoms, 1,125 k-points): 20 s on 4 vCPUs (AMD EPYC)."]}}